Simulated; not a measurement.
{"formula": "La1.25Lu0.75O3", "space_group": "Ia-3", "property": "random alloy", "of": {"alloy": "(La1-xLux)2O3", "x": 0.375}, "method": {"name": "r²SCAN on a special quasirandom cell of 120 atoms, at 0 K and without the entropy of mixing; the gap is HSE06's without spin–orbit coupling, self-consistent on one k-point, plus what a dense mesh adds in the end members, and with degenerate band edges averaged", "program": "The DFT code, and icet 4.0 for the arrangement"}, "notes": ["The distances are means over each shared site's 6 nearest atoms.", "Lu is spread evenly over 2 kinds of site, though real atoms may prefer one.", "The formation energy is relative to double hcp La, hcp Lu (ferromagnetic in r²SCAN, unlike the real metal; the moments lower it by about 25 meV per atom) and O₂ molecules.", "Our list of phases has no other structure of this formula, so none was compared."], "caution": "Some of these results are doubtful; see the notes after them.", "structure": {"cell": {"a": 10.99}, "sites": [[{"La": 0.625, "Lu": 0.375}, "8a", 0, 0, 0], [{"La": 0.625, "Lu": 0.375}, "24d", 0.2796, 0, 0.25], ["O", "48e", 0.1001, 0.14, 0.6286]], "relaxed_in": "r²SCAN", "starting_structure": "one between the relaxed La2O3 and Lu2O3, both begun in the structure of La2O3, which is a calculated one from the Materials Project"}, "values": {"band_gap_eV": 4.84, "band_gap_with_spin_orbit_eV": 4.75, "gap_type": null, "bowing_at_this_x_eV": null, "end_members_gaps_in_this_structure_eV": {"La2O3": 4.92, "Lu2O3": 5.36}, "mixing_energy_meV_per_atom": 41.5, "interaction_parameter_eV_per_shared_site": 0.442, "formation_energy_eV_per_atom": -3.706, "density_g_per_cm3": 7.06, "volume_Å3_per_atom": 16.59, "volume_above_vegards_law_percent": -0.2, "mean_nearest_neighbour_distances_Å": {"La–O": 2.43, "Lu–O": 2.27}}, "ground_state": {"method": "r²SCAN", "program": "dft", "energy_above_hull_meV_per_atom": 52}, "notes_on_the_results": {"notes": ["The valence top has only 44% of its weight at H, unlike an end member's, so the gap counts as neither direct nor indirect. It may be narrower in a larger cell.", "The gap with spin–orbit coupling is HSE06's, less the 0.09 eV that the coupling takes from r²SCAN's gap in this cell.", "The bowing has no value, since a band edge is unlike the end members'. Taken as they stand, the gaps would give 1.33 eV.", "That figure is of the gap from H to Γ, which is 4.92 eV in La2O3 and 5.52 in Lu2O3.", "Among measured and predicted phases the hull is of LaLuO3 (Pnma) and La2O3 (P-3m1), and lies 11 meV per atom below the end members in this structure, from which the mixing energy is taken.", "The structure is the supercell's average, in La2O3's symmetry, and the atoms lie up to 0.27 Å from its sites. A learned potential took the relaxation's first steps, and DFT finished it."], "on_the_method": {"known_error": "In our tests on crystals other than halides to which it gave 4 to 6 eV, HSE06 missed 14 measured band gaps by 0.4 eV on average, nearly always too narrow, and 28 edges of absorption by as much, either way."}}, "run_times": {"this_property": ["The learned potential PET-MAD, first guess at the structure, which DFT may not use, 2 runs (40 atoms): 15 to 16 s each on 4 vCPUs (AMD EPYC).", "r²SCAN single point, 3 runs (40 atoms): from 11 s (4×4×4 k-mesh) to 14 s (5×5×5 k-mesh) on 16 vCPUs (AMD EPYC), summing to 37 s.", "r²SCAN single point, 3 runs (40 atoms): from 30 s (24 k-points) to 32 s (3×3×3 k-mesh, spin-polarised) on 4 vCPUs (AMD EPYC), summing to 92 s.", "r²SCAN relaxation, 3 runs: from 11 s (40 atoms, 3×3×3 k-mesh, 5 steps) to 4.0 min (120 atoms, 2×2×2 k-mesh, 6 steps) on 16 vCPUs (AMD EPYC), summing to 4.4 min.", "r²SCAN single point with band energies, 5 runs: from 12 s (40 atoms, 3×3×3 k-mesh, bands at 19 k-points) to 34 s (120 atoms, 1 k-point, bands at 2 k-points) on 16 vCPUs (AMD EPYC), summing to 98 s.", "r²SCAN single point with band energies, 3 runs (40 atoms, bands at 2 k-points): from 16 s (3×3×3 k-mesh) to 16 s (3 k-points) on 4 vCPUs (AMD EPYC), summing to 48 s.", "The learned potential PET-MAD, relaxations of the shaken end members, with the choice of their supercell (120 atoms): 77 s on 4 vCPUs (AMD EPYC).", "HSE06 single point with band energies, 3 runs (40 atoms, bands at 2 k-points): from 30 s (2×2×2 k-mesh) to 1.9 min (3 k-points) on 16 vCPUs (AMD EPYC), summing to 4.0 min.", "HSE06 single point with band energies (40 atoms, 3×3×3 k-mesh, bands at 2 k-points): 65 s on 32 vCPUs (AMD EPYC).", "icet and the learned potential PET-MAD, search for a special quasirandom structure, and its relaxation to start DFT from (120 atoms): 2.2 min on 4 vCPUs (AMD EPYC).", "r²SCAN+SOC single point with band energies, 3 runs (bands at 2 k-points): from 21 s (40 atoms, 3 k-points) to 3.0 min (120 atoms, 1 k-point) on 16 vCPUs (AMD EPYC), summing to 3.8 min.", "HSE06 single point with unfolded bands (120 atoms, 1 k-point, bands at 2 k-points): 29 min on 32 vCPUs (AMD EPYC).", "Together these used 20 vCPU-hours.", "Its runs, timed or not, include those on its pure end members."]}}